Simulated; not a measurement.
{"formula": "Cs2NaYAt6", "space_group": "Fm-3m", "property": "refractive index and optical absorption", "method": {"name": "r²SCAN with spin–orbit coupling, by independent particles, with the shift that would give HSE06's gap without the coupling, and without excitons, local fields or phonons", "program": "dft", "known_error": "In our tests it missed 15 measured gaps of compounds of Tl, Pb or Bi by 0.4 eV on average, mostly too low, and eight refractive indices were 4% too high."}, "notes": ["Each transition is smeared by 0.1 eV, which limits how well an onset is placed.", "The onsets rest on HSE06's gap, which is too narrow in such halides, and leave out excitons, which lower a real edge and so take back part of that error. In our tests on five, that gap lay from 1.5 eV under the measured edge of absorption to 0.3 above it.", "The remaining notes are on the crystal's structure and ground state.", "Nearly all the compounds of At from which the hull is built are copies of like elements' compounds, so a missing competing phase is likelier than usual.", "Spin–orbit coupling, left out unless a result names it, is strong in At. In our r²SCAN tests it raised four astatides' formation energies by 0.2 eV per At atom, lowered KAtF₄'s by as much, and narrowed the astatides' gaps by up to 0.9 eV.", "The gap in r²SCAN+rVV10 is typically 20 to 30% too narrow, by our tests.", "With spin–orbit coupling a gap in r²SCAN+rVV10 is usually too narrow, so it needn't be nearer the real one than the gap without."], "values": {"refractive_index_at_long_wavelengths": 2.05, "electronic_permittivity": 4.22, "refractive_index_at_589_nm": 2.19, "abbe_number": 9.0, "onset_of_direct_absorption_at_1_per_μm_eV": 3.05, "onset_above_band_gap_eV": 0.02, "onset_of_direct_absorption_at_10_per_μm_eV": 3.26, "direct_absorption_at_589_nm_per_μm": 0, "efficiency_of_an_ideal_solar_cell_0.5_μm_thick_by_direct_absorption_percent": 4.0}, "structure": {"cell": {"a": 12.436}, "sites": [["Cs", "8c", 0.25, 0.25, 0.25], ["Na", "4a", 0, 0, 0], ["Y", "4b", 0.5, 0.5, 0.5], ["At", "24e", 0.2522, 0, 0]], "relaxed_in": "r²SCAN+rVV10", "starting_structure": "a guess, made by putting other elements into another crystal's structure, with its cell estimated from like compounds, by learned potentials and a fit to DFT's volumes"}, "ground_state": {"method": "r²SCAN+rVV10", "program": "dft", "energy_above_hull_meV_per_atom": 24, "magnetic_order": "none"}, "notes_on_the_results": {"notes": ["Every transition is moved up by 0.49 eV, which without the coupling would make the least direct gap 3.62 eV, as in HSE06. The coupling narrows r²SCAN's least direct gap by 0.60 eV, to 2.54 eV, which the shift makes 3.03 eV. It narrows r²SCAN's band gap by 0.60 eV, and the same change turns the 3.62 eV in HSE06 into 3.03 eV.", "Up to 10 eV, the mean ε₂, smoothed by 0.1 eV, has peaks of 3.5 at 3.6 eV, 4.9 at 6.1 eV and 3.4 at 8.8 eV.", "Sunlight (AM1.5G) offers 1.7 mA/cm² above the band gap of 3.03 eV, of which a film 500 nm thick on a mirror, with no reflection at its front, absorbs 1.6. With only the radiative loss of a perfect absorber with that gap, a film's efficiency would be 4.0%.", "Without the coupling, by the same functional and shift, absorption would reach 1 per μm at 3.76 eV, which is 0.14 eV above its band gap of 3.62 eV; the index at 589 nm would be 2.09; the Abbe number would be 14.3; a film's efficiency would be 0.5%."]}, "run_times": {"this_property": ["r²SCAN single point, 2 runs (10 atoms): 14 s (3×3×3 k-mesh) and 24 s (5×5×5 k-mesh) on 4 vCPUs (Intel Xeon).", "r²SCAN single point with band energies, 2 runs (10 atoms, 3×3×3 k-mesh): 14 s (bands at 2 k-points) and 37 s (bands at 22 k-points) on 4 vCPUs (Intel Xeon).", "HSE06 single point with band energies (10 atoms, 16 k-points, bands at 2 k-points): 59 s on 16 vCPUs (Intel Xeon).", "r²SCAN+SOC single point with band energies (10 atoms, 3×3×3 k-mesh, with a search for the band edges over many further k-points): 75 s on 16 vCPUs (AMD EPYC).", "r²SCAN+SOC single point with independent-particle optics (10 atoms, 4×4×4 k-mesh, 20×20×20 k-mesh for the optics, 168 empty bands): 71 min on 32 vCPUs (Intel Xeon).", "r²SCAN single point with independent-particle optics (10 atoms, 4×4×4 k-mesh, 20×20×20 k-mesh for the optics, 84 empty bands): 6.3 min on 16 vCPUs (Intel Xeon).", "r²SCAN single point with independent-particle optics (10 atoms, 4×4×4 k-mesh, 84 empty bands, k·p interpolation between the k-points): 7.8 min on 4 vCPUs (Intel Xeon).", "Together these used 41 vCPU-hours."]}}